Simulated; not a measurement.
{"formula": "YNiC2", "space_group": "Amm2", "property": "relaxed structure and formation energy", "method": {"name": "r²SCAN", "program": "dft", "known_error": "On alloys and other crystals with few anions or none in our tests, it missed measured formation enthalpies by 0.05 eV per atom and volumes by 1.5% on average. Its competing phases and elements may have used any of our builds. Put on one zero, their energies agreed within 0.13 meV per atom in nine of ten, but about one magnetic run in fifty ended in another state."}, "notes": ["A learned potential took the relaxation's first steps, and DFT finished it. No distortion of lower symmetry was looked for, except any that an order of spins or orbitals brings, so the crystal may be unstable against one.", "The hull is built from a list of measured and predicted phases of these elements, in the same method. Most of those were relaxed by a learned potential and then loosely by DFT, which in a few left the potential's cell as it was.", "In our tests the cohesive energies of 22 transition metals missed by 0.4 eV per atom on average, and a compound carries its elements' errors in proportion.", "The states at the Fermi level are averaged over about 0.1 eV.", "The formation energy is relative to hcp Y (ferromagnetic in r²SCAN, unlike the real metal; the moments lower that metal by about 40 meV per Y atom), ferromagnetic fcc Ni and graphite.", "Our list of phases has no other structure of this formula, so none was compared."], "values": {"formation_energy_eV_per_atom": -0.437, "energy_above_hull_meV_per_atom": 0, "cohesive_energy_eV_per_atom": 6.44, "band_gap_eV": 0.0, "states_at_fermi_level_per_eV_per_atom": 0.27, "unenhanced_sommerfeld_coefficient_mJ_per_K2_per_mol_of_atoms": 0.63, "density_g_per_cm3": 5.88, "volume_Å3_per_atom": 12.11, "magnetic_order": "none", "dimensions_of_bonding": 3, "is_polar": true, "nearest_neighbours_Å": {"C–C": 1.37, "Ni–C": 1.93, "Y–C": 2.64}, "neighbours": {"Y": "8 C (4 at 2.64 and 4 at 2.67 Å) and 6 Ni at 2.95 Å", "Ni": "4 C (2 at 1.93 and 2 at 1.97 Å) and 6 Y at 2.95 Å", "C": "1 C at 1.37 Å, 2 Ni at 1.93 and 1.97 Å and 4 Y (2 at 2.64 and 2 at 2.67 Å)"}, "shortest_distances_of_other_pairs_Å": {"Y–Y": 3.61, "Ni–Ni": 3.61}, "lowest_mixture_of_other_formulas": [{"formula": "Y2Ni5C3", "space_group": "P4/mbm", "share_of_atoms": 0.5, "formation_energy_eV_per_atom": -0.368, "structure_is_by_analogy": true}, {"formula": "Y4C7", "space_group": "P2_1/c", "share_of_atoms": 0.412, "formation_energy_eV_per_atom": -0.451, "structure_is_from": "the Materials Project"}, {"formula": "C", "share_of_atoms": 0.087}], "energy_above_that_mixture_meV_per_atom": -67}, "structure": {"cell": {"a": 3.613, "b": 4.484, "c": 5.979}, "sites": [["Y", "2a", 0, 0, 0], ["Ni", "2b", 0.5, 0, 0.3902], ["C", "4e", 0.5, 0.1524, 0.7001]], "relaxed_in": "r²SCAN", "before_relaxation": {"source": "a calculated one from the Materials Project", "space_group": "Amm2", "cell": {"a": 3.611, "b": 4.486, "c": 5.982}, "sites": [["Y", "2a", 0, 0, 0], ["Ni", "2b", 0.5, 0, 0.3897], ["C", "4e", 0.5, 0.1526, 0.6999]]}}, "notes_on_the_results": {"notes": ["Through its 8 C, Y shares faces with 2 Y, edges with 4 Y and 8 Ni, and corners with 8 Y. Through its 4 C, Ni shares edges with 8 Y, and corners with 4 Ni (Ni–C–Ni 146°).", "The relaxed crystal is itself among the listed phases, one from the Materials Project, and the Materials Project or the COD lists a sample in its space group.", "No lower state came from starting with parallel spins."]}, "run_times": {"relaxation_and_ground_state": ["r²SCAN single point, 4 runs (4 atoms): from 6 s (640 k-points, light settings) to 9 s (640 k-points, spin-polarised, light settings) on 4 vCPUs (AMD EPYC), summing to 31 s.", "r²SCAN relaxation (4 atoms, 800 k-points, 6 steps): 13 s on 4 vCPUs (AMD EPYC).", "r²SCAN relaxation (4 atoms, 4,050 k-points, 4 steps): 23 s on 16 vCPUs (AMD EPYC).", "r²SCAN single point with band energies (4 atoms, 972 k-points, bands at 662 k-points): 17 s on 4 vCPUs (AMD EPYC).", "Together these used 10 vCPU-minutes."]}}